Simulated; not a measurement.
{"formula": "K2InCrBr6", "space_group": "P2_1/c", "property": "orbital make-up of the electronic states", "method": {"name": "r²SCAN+U+rVV10 (U = 1 eV on Cr), with Löwdin's projections of the states", "program": "our DFT code", "known_error": "In our tests on eleven compounds of Cr to Ni, VASP's U, which acts on other orbitals than our DFT code's, gave the d states 1 to 9 points more of the valence edge, in one made the lowest empty state another band's, and moved the d states' centre up by up to 0.4 eV and the anion's p down by up to 0.6 in the five where those were compared, while another choice of orbitals often changes a share by 10 to 60% of itself."}, "notes": ["Our DFT code projects the states on free atoms' orbitals, made orthogonal by Löwdin's method, and our own script averages over energy, so counts and shares are approximate.", "A shell's centre is the mean energy of the middle 80% of its filled states, over all its element's atoms, and its marks are the means around their 10% and 90% points. Its count includes its share of the bonds, so a formally empty shell has one too.", "Energies are from the valence-band top, and states are counted down to −17 eV. A shell may have gaps between its marks, so its centre is a mean and needn't be a level. Weight in a distant band can pull a mark far out, and the centre too.", "The U lowers the filled states of the shell that it acts on and raises the empty ones, so these figures depend on its size.", "The shares of the highest filled and the lowest empty state are means over any states that are degenerate with them. Those within 0.3 eV can differ, since a flatter band nearby can outweigh that state.", "The rest of the states lies in shells that aren't named, such as most elements' outer s, or in no orbital, as between the atoms. Most metals' empty p shells aren't projected on, so their neighbours' counts and shares take in part of that weight.", "These states are calculated without spin–orbit coupling, which would split Br 4p and In 5p.", "The remaining notes are on the crystal's structure and ground state.", "In our tests on five chlorides and bromides, the gap in r²SCAN with a U was up to 1.5 eV too narrow.", "r²SCAN+U+rVV10 can choose the wrong magnetic order, or give one to a crystal that really has none."], "values": {"filled_shells": {"K 3p": {"electrons_per_atom": 6.0, "centre_eV": -13.46, "lower_mark_eV": -13.5, "upper_mark_eV": -13.4}, "In 5s": {"electrons_per_atom": 1.8, "centre_eV": -2.87, "lower_mark_eV": -5.7, "upper_mark_eV": -0.2}, "In 5p": {"electrons_per_atom": 1.0, "centre_eV": null, "lower_mark_eV": null, "upper_mark_eV": -2.3}, "Cr 3d": {"electrons_per_atom": 4.6, "centre_eV": -3.1, "lower_mark_eV": -4.5, "upper_mark_eV": -1.5}, "Br 4p": {"electrons_per_atom": 5.5, "centre_eV": -2.87, "lower_mark_eV": -4.4, "upper_mark_eV": -1.8}}, "shares_within_0.3_eV_of_the_valence_band_top_percent": {"Br 4p": 45, "In 5s": 43, "Cr 3d": 6, "the rest": 5}, "shares_within_0.3_eV_of_the_conduction_band_bottom_percent": {"Cr 3d": 53, "Br 4p": 33, "In 5p": 4, "In 5s": 4, "the rest": 6}, "shares_of_the_highest_filled_state_percent": {"In 5s": 49, "Br 4p": 48, "the rest": 3}, "shares_of_the_lowest_empty_state_percent": {"Cr 3d": 59, "Br 4p": 31, "In 5p": 4, "the rest": 6}}, "structure": {"cell": {"a": 7.312, "b": 7.91, "c": 13.022, "beta": 124.4}, "sites": [["K", "4e", 0.2873, 0.086, 0.7544], ["In", "2a", 0, 0, 0], ["Cr", "2d", 0.5, 0, 0.5], ["Br", "4e", 0.1745, 0.0192, 0.2731], ["Br", "4e", 0.2581, 0.6673, 0.0475], ["Br", "4e", 0.383, 0.2213, 0.0472]], "relaxed_in": "r²SCAN+U+rVV10 (U = 1 eV on Cr)", "starting_structure": "a calculated one from the Alexandria database"}, "ground_state": {"method": "r²SCAN+U+rVV10", "program": "our DFT code", "energy_above_hull_meV_per_atom": 53, "magnetic_order": "antiferromagnetic"}, "notes_on_the_results": {"notes": ["Part of In 5p lies far down, among the s bands, which pull its lower mark down to −15.2 eV, and can pull its centre too, which comes out at −5.94 eV, so neither is given as a value.", "The highest energy at which K 3p holds most of the states is −13.37 eV, and the next band begins 7.35 eV above that."]}, "run_times": {"this_property": ["Our DFT code, r²SCAN+U+rVV10 single point with density of states (40 atoms, 36 k-points, 175-point k-mesh for the density of states, spin-polarised): 5.9 min on 16 vCPUs (Intel Xeon)."]}}